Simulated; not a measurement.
{"formula": "Ca2Mg3Zn", "space_group": "R-3m", "property": "plasma frequency and Fermi velocity", "method": {"name": "r²SCAN", "program": "The DFT code and BoltzTraP2 26.3.1", "known_error": "In our tests on 28 metals, its plasma frequencies missed the measured ones by 13% in the median and were mostly too high, most of all in the magnets Fe and FeSn, at 1.7 and 2.6 times the measured."}, "notes": ["BoltzTraP2 interpolated the bands from 2496 irreducible k-points. The sums over the Fermi surface are at 300 K, without spin–orbit coupling. The plasma frequency is Drude's, unscreened. All electrons are taken to have one mean free path λ, which isn't calculated. Correlations that make electrons heavier are left out."], "values": {"plasma_frequency_eV": 5.25, "rms_fermi_velocity_1e5_m_per_s": 6.34, "resistivity_times_mean_free_path_1e-16_ohm_m2": 12.7, "lowest_plasma_frequency_eV": 5.14, "highest_plasma_frequency_eV": 5.46, "resistivity_times_mean_free_path_along_best_axis_1e-16_ohm_m2": 11.9, "resistivity_times_mean_free_path_along_worst_axis_1e-16_ohm_m2": 13.2}, "structure": {"cell": {"a": 6.059, "c": 14.666}, "sites": [["Ca", "6c", 0, 0, 0.3733], ["Mg", "9d", 0.5, 0, 0.5], ["Zn", "3a", 0, 0, 0]], "relaxed_in": "r²SCAN", "starting_structure": "a calculated one from the Alexandria database"}, "ground_state": {"method": "r²SCAN", "program": "dft", "energy_above_hull_meV_per_atom": 34, "magnetic_order": "none"}, "notes_on_the_results": {"notes": ["The plasma frequency is 5.14 eV in the ab plane and 5.46 along c, with a root mean square of 5.25. On their own k-mesh, these sums have 0.68 states per eV and atom at the Fermi level.", "The resistivity times λ is 13.2 × 10⁻¹⁶ Ω m² in the ab plane and 11.9 along c, with a harmonic mean of 12.7.", "The remaining notes are on the crystal's structure and ground state.", "Another structure of this formula, one from Alexandria in space group P6_3/mmc, lies 14 meV per atom below the crystal."]}, "run_times": {"this_property": ["r²SCAN single point with band energies, 2 runs (6 atoms, 7×7×7 k-mesh): 11 s (bands at 65 k-points) and 13 s (bands at 146 k-points) on 4 vCPUs (AMD EPYC).", "r²SCAN single point with band energies, 7 runs (6 atoms, 7×7×7 k-mesh): from 7 s (bands at 320 k-points) to 27 s (bands at 2,496 k-points) on 16 vCPUs (AMD EPYC), summing to 85 s.", "BoltzTraP2, band interpolation and Boltzmann transport, 5 runs (6 atoms, 6 bands): from 9 s (146 irreducible k-points) to 56 s (2,496 irreducible k-points) on 4 vCPUs (AMD EPYC), summing to 1.8 min.", "Together these used 31 vCPU-minutes."]}}